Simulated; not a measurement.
{"formula": "CaAu4Si2", "space_group": "Cmmm", "property": "surface energy and work function", "of": {"face": "(0 0 1)", "terminations": ["Au2Si2, with CaAu2 at 2.21 Å beneath it as cut", "CaAu2, with Au2Si2 at 2.21 Å beneath it as cut"]}, "method": {"name": "r²SCAN on a slab", "program": "dft", "known_error": "In our r²SCAN tests, work functions were 0.2 eV too low on average and up to 0.7 (37 faces of 16 crystals), and five elements' mean surface energies within 21% of measurement; compounds' are untested."}, "notes": ["The surface stress is rough: in our test on one face of a metal, it went from 0.8 to 1.9 N/m with the mesh and the thickness.", "The cut breaks 20.4 Au–Au (3.04 to 3.11 Å), 13.6 Ca–Si (3.33 Å), 6.8 Au–Si (2.47 Å) and 6.8 Ca–Au (3.22 Å) bonds per nm², for the two new faces together.", "The slab's two sides differ, so its energy and stress are their means, and any pair of numbers is in the order of the terminations.", "The slab is bare and stoichiometric. A learned potential (PET-OMat) chose its cut and starting positions, from which r²SCAN relaxed it, with its middle held. A reconstruction may have been missed, and no other thickness was tried.", "The values leave out spin–orbit coupling."], "values": {"mean_surface_energy_J_per_m2": 0.93, "work_function_eV": [5.08, 3.98], "mean_tensile_surface_stress_averaged_over_directions_N_per_m": 2.5, "outer_atoms_move_out_from_slab_middle_A": [{"Au": 0.1, "Si": 0.08}, {"Ca": -0.07, "Au": 0.03}]}, "structure": {"cell": {"a": 4.378, "b": 13.425, "c": 4.427}, "sites": [["Ca", "2a", 0, 0, 0], ["Au", "4i", 0, 0.3294, 0], ["Au", "4j", 0, 0.174, 0.5], ["Si", "4j", 0, 0.4118, 0.5]], "relaxed_in": "r²SCAN", "starting_structure": "a calculated one, made by putting other elements into a structure from the Materials Project or the Crystallography Open Database and relaxing it with the learned potential PET-OMat", "slab": {"atoms": 28, "thickness_A": 17.7, "surface_cell": {"a": 4.38, "b": 7.06, "gamma": 108.1}}}, "ground_state": {"method": "r²SCAN", "program": "dft", "energy_above_hull_meV_per_atom": 0, "magnetic_order": "none"}, "notes_on_the_results": {"notes": ["Another cut of this face gives 1.0 J/m²."]}, "run_times": {"this_property": ["The learned potential PET-OMat, first guess at the structure, which DFT may not use (7 atoms): 10 s on 4 vCPUs (AMD EPYC).", "The learned potential PET-OMat, screening and relaxations of candidate slabs, 3 runs (at most 112 atoms): from 54 s (1 face) to 7.3 min (13 faces) on 16 vCPUs (AMD EPYC), summing to 9.4 min.", "r²SCAN relaxation in a fixed cell, 5 runs (cell with vacuum): from 47 s (42 atoms, 45 k-points, 5 steps) to 2.5 min (56 atoms, 27 k-points, 5 steps) on 16 vCPUs, summing to 6.7 min.", "r²SCAN single point, 10 runs: from 15 s (14 atoms, 975 k-points) to 2.8 min (56 atoms, 65 k-points, cell with vacuum) on 16 vCPUs, summing to 9.1 min.", "Together these used 6.7 vCPU-hours.", "These runs were for 5 cuts of its faces together."]}}